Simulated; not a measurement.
{"formula": "Y2Co3Si5", "space_group": "Ibam", "property": "magnetic ordering temperature, exchange couplings and magnons", "method": {"name": "r²SCAN linear response, with a classical Monte Carlo", "program": "The DFT code and UppASD 6.0.2"}, "notes": ["The spins are turned slightly, with all the electrons free to relax, and the energy is mapped on E = −Σ J e·e over pairs of unit vectors, so a positive J favours parallel spins.", "The Curie–Weiss temperature is much rougher than an ordering temperature, and can have the wrong sign where couplings compete.", "A coupling's neighbours are the number of such pairs that an atom of its first site has, on average.", "An element's sites are numbered as they come in the structure.", "The remaining notes are on the crystal's structure and ground state.", "r²SCAN can give a metal moments that are too large, or that the real one lacks, and can choose the wrong order."], "caution": "Some of these results are doubtful; see the notes after them.", "structure": {"cell": {"a": 9.453, "b": 11.221, "c": 5.534}, "sites": [["Y", "8j", 0.2344, 0.3666, 0], ["Co", "4a", 0, 0, 0.25], ["Co", "8j", 0.1089, 0.6376, 0], ["Si", "4b", 0.5, 0, 0.25], ["Si", "8g", 0, 0.2284, 0.25], ["Si", "8j", 0.1564, 0.1009, 0]], "relaxed_in": "r²SCAN", "starting_structure": "a calculated one from the Materials Project"}, "values": {"curie_temperature_K": 125, "mean_field_temperature_K": 227, "curie_weiss_temperature_K": 227, "model_keeps_the_order": true, "magnon_bandwidth_meV": 332, "spin_wave_stiffness_meV_Å2": 591, "exchange_stiffness_pJ_per_m": 0.99, "mean_spins_with_what_they_induce_μB": {"Co1": 0.62}, "chief_couplings": [{"pair": "Co1–Co1", "distance_Å": 2.77, "neighbours": 2, "J_meV": 21.1}, {"pair": "Co1–Co1", "distance_Å": 5.53, "neighbours": 2, "J_meV": 3.5}, {"pair": "Co1–Co1", "distance_Å": 7.34, "neighbours": 4, "J_meV": 1.7}]}, "ground_state": {"method": "r²SCAN", "program": "dft", "energy_above_hull_meV_per_atom": 0, "magnetic_order": "ferromagnetic"}, "notes_on_the_results": {"notes": ["In this calculation it is a metal.", "All of one atom's couplings add up to: Co1 +58.8 meV. The model fades them out between 12 and 24 Å, and each sum is of the faded ones, though the chief couplings are given whole.", "In the model this order is stable against every small turn, so no spiral, canting or other order lies lower.", "Moments this small change their size as they turn, which the model leaves out, so the temperatures may be wrong by a factor of two or more.", "The magnons are from linear spin-wave theory without anisotropy. Their stiffness is the geometric mean of three principal values that run from 370 to 840 meV Å². The higher magnons would be broadened by the electrons' spin flips. The model holds these small moments at a fixed size, so its magnons may be far off.", "The response is on a k-mesh of 360 points, with a smearing of 0.1 eV.", "A metal's distant couplings converge slowly. In our test on 142 metals of up to 16 atoms, by the force theorem, a k-mesh 1.5 times as fine, with the couplings faded out by 36 Å, changed the mean-field temperature by a median 1%. It changed those stiffnesses and magnon speeds that we would give as values by a median 3%, and one in ten by over 14%, and it reversed the order's stability against small turns in 9 of the metals."]}, "run_times": {"this_property": ["r²SCAN single point (20 atoms, 72 k-points, spin-polarised, light settings): 14 s on 4 vCPUs (AMD EPYC).", "r²SCAN single point with exchange couplings (20 atoms, 360 k-points, spin-polarised): 3.9 min on 16 vCPUs (Intel Xeon).", "UppASD, classical Heisenberg Monte Carlo temperature scan with the model's ground state and spin waves (2 spins and 384 couplings per cell, supercells of some thousands of spins): 6.4 min on 2 vCPUs (AMD EPYC).", "Together these used 76 vCPU-minutes."]}}